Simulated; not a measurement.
{"series": "Ions by the loss of NH2 from InCl₃₋ₙ(NH2)ₙ, in the gas", "what_changes": "the number of Cl ligands that NH2 replaces, n", "about": "These values are gathered from the members' own records, and the series may have further members that aren't given here. A pair of members is compared in the methods that have both. The methods disagree on it if two put it in opposite orders, each by more than any stated margin, and it's otherwise too close to tell if one is within that margin. Signs are counted likewise. A percentage is null where the mean size is within the margin. Agreement between methods doesn't show that they're right.", "quantities": [{"quantity": "the threshold at 0 K of dissociative attachment, with the electron on what is lost, in eV", "methods_and_checks": ["A threshold is the least energy that an electron has to bring for the parts at rest, with no barrier or resonance calculated, and a negative one means that the step gives out energy. Single points in PySCF, in a triple-zeta basis with diffuse functions (quadruple zeta for CCSD(T)), on ωB97X-D3(BJ) structures, with a shared spin–orbit shift and, unless the value is vertical, zero-point energy. A member may never have been made. Each ion has the lowest form that any start reached. Other isomers weren't searched for, and may lie lower. Thresholds of attachment aren't checked against measurements."], "members": [{"member": "e⁻ + InCl2(NH2) → InCl2 + NH2⁻", "ωB97M-V": 2.28, "PBE0-D3(BJ)": 2.24, "r²SCAN-D4": 2.15, "B2GP-PLYP-D3(BJ)": 2.23, "CCSD(T)": 2.26}, {"member": "e⁻ + InCl(NH2)2 → InCl(NH2) + NH2⁻", "ωB97M-V": 2.35, "PBE0-D3(BJ)": 2.31, "r²SCAN-D4": 2.19, "B2GP-PLYP-D3(BJ)": 2.3, "CCSD(T)": 2.32}, {"member": "e⁻ + In(NH2)3 → In(NH2)2 + NH2⁻", "ωB97M-V": 2.4, "PBE0-D3(BJ)": 2.35, "r²SCAN-D4": 2.22, "B2GP-PLYP-D3(BJ)": 2.36, "CCSD(T)": 2.37}], "agreement": {"margin": 0.05, "all methods": {"on_each_member's_sign": {"agree": 3, "disagree": 0}, "on_each_pair's_order": {"agree": 1, "disagree": 0, "too_close_to_tell": 2}}, "PBE0-D3(BJ) against ωB97M-V": {"on_each_member's_sign": {"agree": 3, "disagree": 0}, "on_each_pair's_order": {"agree": 2, "disagree": 0, "too_close_to_tell": 1}, "mean_difference": -0.0433, "mean_absolute_difference_as_percent_of_the_mean_size": 1.8, "mean_absolute_difference_in_changes_between_members_as_percent_of_their_mean_size": 8.3}, "r²SCAN-D4 against ωB97M-V": {"on_each_member's_sign": {"agree": 3, "disagree": 0}, "on_each_pair's_order": {"agree": 1, "disagree": 0, "too_close_to_tell": 2}, "mean_difference": -0.157, "mean_absolute_difference_as_percent_of_the_mean_size": 6.7, "mean_absolute_difference_in_changes_between_members_as_percent_of_their_mean_size": 41.7}, "B2GP-PLYP-D3(BJ) against ωB97M-V": {"on_each_member's_sign": {"agree": 3, "disagree": 0}, "on_each_pair's_order": {"agree": 2, "disagree": 0, "too_close_to_tell": 1}, "mean_difference": -0.0467, "mean_absolute_difference_as_percent_of_the_mean_size": 2.0, "mean_absolute_difference_in_changes_between_members_as_percent_of_their_mean_size": 8.3}, "CCSD(T) against ωB97M-V": {"on_each_member's_sign": {"agree": 3, "disagree": 0}, "on_each_pair's_order": {"agree": 2, "disagree": 0, "too_close_to_tell": 1}, "mean_difference": -0.0267, "mean_absolute_difference_as_percent_of_the_mean_size": 1.1, "mean_absolute_difference_in_changes_between_members_as_percent_of_their_mean_size": 8.3}}}, {"quantity": "the threshold at 0 K of dissociative ionisation, in eV", "methods_and_checks": ["A threshold is the least energy that an electron has to bring for the parts at rest, with no barrier or resonance calculated, and a negative one means that the step gives out energy. Single points in PySCF, in a triple-zeta basis with diffuse functions (quadruple zeta for CCSD(T)), on ωB97X-D3(BJ) structures, with a shared spin–orbit shift and, unless the value is vertical, zero-point energy. A member may never have been made. Each ion has the lowest form that any start reached. Other isomers weren't searched for, and may lie lower. The check that follows covers only the members that are marked as within it. On 16 measured thresholds of dissociative ionisation (of halomethanes, three hydrides and three carbonyls), ωB97M-V is off by a mean of 0.25 eV (2.1%), which passes the limit of 3% that was set beforehand, as do its trends."], "members": [{"member": "e⁻ + InCl2(NH2) → InCl2⁺ + NH2 + 2 e⁻", "ωB97M-V": 11.04, "PBE0-D3(BJ)": 10.92, "r²SCAN-D4": 10.93, "B2GP-PLYP-D3(BJ)": 11.01, "CCSD(T)": 11.1}, {"member": "e⁻ + InCl(NH2)2 → InCl(NH2)⁺ + NH2 + 2 e⁻", "ωB97M-V": 10.43, "PBE0-D3(BJ)": 10.28, "r²SCAN-D4": 10.27, "B2GP-PLYP-D3(BJ)": 10.38, "CCSD(T)": 10.48}, {"member": "e⁻ + In(NH2)3 → In(NH2)2⁺ + NH2 + 2 e⁻", "ωB97M-V": 9.71, "PBE0-D3(BJ)": 9.55, "r²SCAN-D4": 9.53, "B2GP-PLYP-D3(BJ)": 9.66, "CCSD(T)": 9.78}], "agreement": {"margin": 0.05, "all methods": {"on_each_member's_sign": {"agree": 3, "disagree": 0}, "on_each_pair's_order": {"agree": 3, "disagree": 0}}, "PBE0-D3(BJ) against ωB97M-V": {"on_each_member's_sign": {"agree": 3, "disagree": 0}, "on_each_pair's_order": {"agree": 3, "disagree": 0}, "mean_difference": -0.143, "mean_absolute_difference_as_percent_of_the_mean_size": 1.4, "mean_absolute_difference_in_changes_between_members_as_percent_of_their_mean_size": 3.0}, "r²SCAN-D4 against ωB97M-V": {"on_each_member's_sign": {"agree": 3, "disagree": 0}, "on_each_pair's_order": {"agree": 3, "disagree": 0}, "mean_difference": -0.15, "mean_absolute_difference_as_percent_of_the_mean_size": 1.4, "mean_absolute_difference_in_changes_between_members_as_percent_of_their_mean_size": 5.3}, "B2GP-PLYP-D3(BJ) against ωB97M-V": {"on_each_member's_sign": {"agree": 3, "disagree": 0}, "on_each_pair's_order": {"agree": 3, "disagree": 0}, "mean_difference": -0.0433, "mean_absolute_difference_as_percent_of_the_mean_size": 0.4, "mean_absolute_difference_in_changes_between_members_as_percent_of_their_mean_size": 1.5}, "CCSD(T) against ωB97M-V": {"on_each_member's_sign": {"agree": 3, "disagree": 0}, "on_each_pair's_order": {"agree": 3, "disagree": 0}, "mean_difference": 0.06, "mean_absolute_difference_as_percent_of_the_mean_size": 0.6, "mean_absolute_difference_in_changes_between_members_as_percent_of_their_mean_size": 1.5}}}, {"quantity": "the threshold at 0 K of dissociative attachment, with the electron on what remains, in eV", "methods_and_checks": ["A threshold is the least energy that an electron has to bring for the parts at rest, with no barrier or resonance calculated, and a negative one means that the step gives out energy. Single points in PySCF, in a triple-zeta basis with diffuse functions (quadruple zeta for CCSD(T)), on ωB97X-D3(BJ) structures, with a shared spin–orbit shift and, unless the value is vertical, zero-point energy. A member may never have been made. Each ion has the lowest form that any start reached. Other isomers weren't searched for, and may lie lower. Thresholds of attachment aren't checked against measurements."], "members": [{"member": "e⁻ + InCl2(NH2) → InCl2⁻ + NH2", "ωB97M-V": -0.36, "PBE0-D3(BJ)": -0.43, "r²SCAN-D4": -0.51, "B2GP-PLYP-D3(BJ)": -0.47, "CCSD(T)": -0.38}, {"member": "e⁻ + InCl(NH2)2 → InCl(NH2)⁻ + NH2", "ωB97M-V": 0.45, "PBE0-D3(BJ)": 0.39, "r²SCAN-D4": 0.28, "B2GP-PLYP-D3(BJ)": 0.36, "CCSD(T)": 0.42}, {"member": "e⁻ + In(NH2)3 → In(NH2)2⁻ + NH2", "ωB97M-V": 1.27, "PBE0-D3(BJ)": 1.2, "r²SCAN-D4": 1.05, "B2GP-PLYP-D3(BJ)": 1.18, "CCSD(T)": 1.21}], "agreement": {"margin": 0.05, "all methods": {"on_each_member's_sign": {"agree": 3, "disagree": 0}, "on_each_pair's_order": {"agree": 3, "disagree": 0}}, "PBE0-D3(BJ) against ωB97M-V": {"on_each_member's_sign": {"agree": 3, "disagree": 0}, "on_each_pair's_order": {"agree": 3, "disagree": 0}, "mean_difference": -0.0667, "mean_absolute_difference_as_percent_of_the_mean_size": 9.6, "mean_absolute_difference_in_changes_between_members_as_percent_of_their_mean_size": 0.6}, "r²SCAN-D4 against ωB97M-V": {"on_each_member's_sign": {"agree": 3, "disagree": 0}, "on_each_pair's_order": {"agree": 3, "disagree": 0}, "mean_difference": -0.18, "mean_absolute_difference_as_percent_of_the_mean_size": 26.0, "mean_absolute_difference_in_changes_between_members_as_percent_of_their_mean_size": 4.3}, "B2GP-PLYP-D3(BJ) against ωB97M-V": {"on_each_member's_sign": {"agree": 3, "disagree": 0}, "on_each_pair's_order": {"agree": 3, "disagree": 0}, "mean_difference": -0.0967, "mean_absolute_difference_as_percent_of_the_mean_size": 13.9, "mean_absolute_difference_in_changes_between_members_as_percent_of_their_mean_size": 1.2}, "CCSD(T) against ωB97M-V": {"on_each_member's_sign": {"agree": 3, "disagree": 0}, "on_each_pair's_order": {"agree": 3, "disagree": 0}, "mean_difference": -0.0367, "mean_absolute_difference_as_percent_of_the_mean_size": 5.3, "mean_absolute_difference_in_changes_between_members_as_percent_of_their_mean_size": 2.5}}}]}